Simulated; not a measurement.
{"formula": "Zr2AgGe2", "space_group": "P4/mbm", "property": "relaxed structure and formation energy", "method": {"name": "r²SCAN", "program": "dft", "known_error": "On alloys and other crystals with few anions or none in our tests, it missed measured formation enthalpies by 0.05 eV per atom and volumes by 1.5% on average. Its competing phases and elements may have used any of our builds. Put on one zero, their energies agreed within 0.13 meV per atom in nine of ten, but about one magnetic run in fifty ended in another state."}, "notes": ["A learned potential took the relaxation's first steps, and DFT finished it. No distortion of lower symmetry was looked for, except any that an order of spins or orbitals brings, so the crystal may be unstable against one.", "The hull is built from a list of measured and predicted phases of these elements, in the same method. Most of those were relaxed by a learned potential and then loosely by DFT, which in a few left the potential's cell as it was.", "In our tests the cohesive energies of 22 transition metals missed by 0.4 eV per atom on average, and a compound carries its elements' errors in proportion.", "The states at the Fermi level are averaged over about 0.1 eV.", "The formation energy is relative to ω-Zr (lower in r²SCAN than its usual form), fcc Ag and diamond Ge.", "Our list of phases has no other structure of this formula, so none was compared."], "structure": {"cell": {"a": 6.903, "c": 3.894}, "sites": [["Zr", "4g", 0.178, 0.678, 0], ["Ag", "2b", 0, 0, 0.5], ["Ge", "4h", 0.3736, 0.8736, 0.5]], "relaxed_in": "r²SCAN", "before_relaxation": {"source": "a calculated one from the Alexandria database", "space_group": "P4/mbm", "cell": {"a": 6.947, "c": 3.905}, "sites": [["Zr", "4g", 0.1769, 0.6769, 0], ["Ag", "2b", 0, 0, 0.5], ["Ge", "4h", 0.3731, 0.8731, 0.5]]}}, "values": {"formation_energy_eV_per_atom": -0.587, "energy_above_hull_meV_per_atom": 112, "cohesive_energy_eV_per_atom": 4.99, "band_gap_eV": 0.0, "states_at_fermi_level_per_eV_per_atom": 0.3, "unenhanced_sommerfeld_coefficient_mJ_per_K2_per_mol_of_atoms": 0.7, "density_g_per_cm3": 7.8, "volume_Å3_per_atom": 18.56, "magnetic_order": "none", "dimensions_of_bonding": 3, "is_polar": false, "nearest_neighbours_Å": {"Ge–Ge": 2.47, "Ag–Ge": 2.72, "Zr–Ge": 2.73}, "neighbours": {"Zr": "6 Ge (2 at 2.73 and 4 at 2.89 Å), 4 Ag at 3.20 Å and 5 Zr (1 at 3.47 and 4 at 3.59 Å)", "Ag": "4 Ge at 2.72 Å and 8 Zr at 3.20 Å [distorted cuboctahedron]", "Ge": "1 Ge at 2.47 Å, 2 Ag at 2.72 Å and 6 Zr (2 at 2.73 and 4 at 2.89 Å)"}, "shortest_distances_of_other_pairs_Å": {"Ag–Ag": 3.89}, "lowest_mixture_of_other_formulas": [{"formula": "ZrGe", "space_group": "Pnma", "share_of_atoms": 0.8, "formation_energy_eV_per_atom": -0.875, "structure_is_from": "the Materials Project"}, {"formula": "Ag", "share_of_atoms": 0.2}], "energy_above_that_mixture_meV_per_atom": 112}, "notes_on_the_results": {"notes": ["No lower state came from starting with parallel spins."]}, "run_times": {"relaxation_and_ground_state": ["The learned potential PET-MAD, first guess at the structure, which DFT may not use (10 atoms): 11 s on 4 vCPUs (AMD EPYC).", "r²SCAN single point, 5 runs (10 atoms): from 12 s (225 k-points, light settings) to 29 s (225 k-points, spin-polarised, light settings) on 4 vCPUs (Intel Xeon), summing to 97 s.", "r²SCAN relaxation (10 atoms, 192 k-points, 5 steps): 39 s on 4 vCPUs (Intel Xeon).", "r²SCAN single point with band energies (10 atoms, 224 k-points, bands at 138 k-points): 11 s on 16 vCPUs (Intel Xeon).", "Together these used 13 vCPU-minutes."]}}